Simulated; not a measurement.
{"formula": "PtCrTiO6", "space_group": "P4_2nm", "property": "relaxed structure and formation energy", "method": {"name": "r²SCAN", "program": "our DFT code", "known_error": "On oxides and halides in our tests, it missed measured formation enthalpies by 0.07 eV per atom and volumes by 1% on average. Its competing phases and elements may have used any of our builds. Put on one zero, their energies agreed within 0.13 meV per atom in nine of ten, but about one magnetic run in fifty ended in another state."}, "notes": ["A learned potential took the relaxation's first steps, and DFT finished it. No distortion of lower symmetry was looked for, except any that an order of spins or orbitals brings, so the crystal may be unstable against one.", "The values with spin–orbit coupling rest on a further run, with no atom moved and the spins started along c. All the others leave it out. In our tests on six compounds, our DFT code and VASP differed by 0.01 eV per atom on average in the coupling's effect on the formation energy.", "The hull is built from a list of measured and predicted phases of these elements, in the same method. Most of those were relaxed by a learned potential and then loosely by DFT, which in a few left the potential's cell as it was.", "In our tests the cohesive energies of 22 transition metals missed by 0.4 eV per atom on average, and a compound carries its elements' errors in proportion.", "A label such as O1 counts that element's sites, in the structure's order.", "Our list of phases has no other structure of this formula, so none was compared.", "Without a U, r²SCAN can turn an insulating oxide or halide with moments into a metal.", "r²SCAN can give a metal moments that are too large, or that the real one lacks, and can choose the wrong order."], "caution": "Some of these results are doubtful; see the notes after them.", "values": {"formation_energy_eV_per_atom": -2.022, "energy_above_hull_meV_per_atom": 25, "cohesive_energy_eV_per_atom": 5.46, "band_gap_eV": 0.0, "states_at_fermi_level_per_eV_per_atom": 0.03, "unenhanced_sommerfeld_coefficient_mJ_per_K2_per_mol_of_atoms": 0.07, "density_g_per_cm3": 7.03, "volume_Å3_per_atom": 10.26, "magnetic_order": "ferromagnetic", "kind_of_order_is_decided_in_this_method": true, "net_moment_μB_per_formula_unit": 2.0, "formation_energy_with_spin_orbit_eV_per_atom": -2.034, "band_gap_with_spin_orbit_eV": 0.0, "states_at_fermi_level_with_spin_orbit_per_eV_per_atom": 0.03, "dimensions_of_bonding": 3, "is_polar": true, "nearest_neighbours_Å": {"Cr–O": 1.9, "Ti–O": 1.93, "Pt–O": 1.98}, "neighbours": {"Pt": "6 O (2 at 1.98, 2 at 1.99 and 2 at 2.01 Å) [PtO₆ octahedron, angles 77 to 101°]", "Cr": "6 O (2 at 1.90, 2 at 1.91 and 2 at 1.93 Å) [CrO₆ octahedron, angles 79 to 100°]", "Ti": "6 O (2 at 1.93 and 4 at 1.96 Å) [TiO₆ octahedron, angles 79 to 99°]", "O1": "1 Cr at 1.91 Å, 1 Ti at 1.96 Å and 1 Pt at 1.99 Å", "O2": "1 Ti at 1.93 Å, 1 Cr at 1.93 Å and 1 Pt at 1.98 Å", "O3": "1 Cr at 1.90 Å, 1 Ti at 1.96 Å and 1 Pt at 2.01 Å"}, "shortest_distances_of_other_pairs_Å": {"Cr–Ti": 2.98, "Pt–Ti": 3.01, "Pt–Cr": 3.02}, "lowest_mixture_of_other_formulas": [{"formula": "PtCrO4", "space_group": "I4_1md", "share_of_atoms": 0.667, "formation_energy_eV_per_atom": -1.409, "structure_is_from": "OQMD"}, {"formula": "TiO2", "space_group": "I4_1/amd", "share_of_atoms": 0.333, "formation_energy_eV_per_atom": -3.326, "structure_is_from": "the Materials Project"}], "energy_above_that_mixture_meV_per_atom": 25}, "structure": {"cell": {"a": 4.529, "c": 8.999}, "sites": [["Pt", "2a", 0, 0, 0], ["Cr", "2a", 0, 0, 0.3352], ["Ti", "2a", 0, 0, 0.6659], ["O", "4c", 0.1938, 0.1938, 0.1733], ["O", "4c", 0.1913, 0.1913, 0.5008], ["O", "4c", 0.2032, 0.2032, 0.8295]], "relaxed_in": "r²SCAN", "before_relaxation": {"source": "a calculated one from the Alexandria database", "space_group": "P4_2nm", "cell": {"a": 4.61, "c": 9.17}, "sites": [["Pt", "2a", 0, 0, 0], ["Cr", "2a", 0, 0, 0.3344], ["Ti", "2a", 0, 0, 0.665], ["O", "4c", 0.1944, 0.1944, 0.1693], ["O", "4c", 0.1945, 0.1945, 0.5033], ["O", "4c", 0.1948, 0.1948, 0.8287]]}}, "notes_on_the_results": {"notes": ["The states at the Fermi level are averaged over about 0.1 eV. Its bands overlap so little that this average may be what gives it most of them, so they and the Sommerfeld coefficient are only rough.", "Through its 6 O, Pt shares edges with 1 Cr and 1 Ti, and corners with 4 Cr and 4 Ti. Through its 6 O, Cr shares edges with 1 Pt and 1 Ti, and corners with 4 Pt and 4 Ti. Through its 6 O, Ti shares edges with 1 Pt and 1 Cr, and corners with 4 Pt and 4 Cr.", "The formation energy is relative to fcc Pt, antiferromagnetic bcc Cr, ω-Ti (lower in r²SCAN than its usual form) and O₂ molecules.", "The TiO₂ in the mixture lies 14 meV per atom below its usual form, which is in space group P4_2/mnm (COD 9001681).", "It has no gap, as the valence and conduction bands overlap, by at least 0.03 eV.", "With spin–orbit coupling any gap is at most 0.01 eV."]}, "run_times": {"relaxation_and_ground_state": ["The learned potential PET-OMat, first guess at the structure, which DFT may not use (18 atoms): 8 s on 4 vCPUs (AMD EPYC).", "Our DFT code, r²SCAN single point, 8 runs (18 atoms): from 13 s (128 k-points, spin-polarised, light settings) to 22 s (150 k-points, spin-polarised, light settings) on 4 vCPUs (AMD EPYC), summing to 2.4 min.", "Our DFT code, r²SCAN single point, 15 runs (spin-polarised): from 10 s (18 atoms, 128 k-points, light settings) to 80 s (36 atoms, 256 k-points) on 16 vCPUs (AMD EPYC), summing to 5.7 min.", "Our DFT code, r²SCAN relaxation, 3 runs (spin-polarised): from 21 s (18 atoms, 100 k-points, 6 steps) to 2.4 min (36 atoms, 256 k-points, 5 steps) on 16 vCPUs (AMD EPYC), summing to 3.2 min.", "Our DFT code, r²SCAN single point with band energies, 6 runs (18 atoms, 512 k-points, spin-polarised): from 17 s (bands at 6 k-points) to 59 s (bands at 369 k-points) on 16 vCPUs (AMD EPYC), summing to 3.0 min.", "Our DFT code, r²SCAN single point with density of states (18 atoms, 128 k-points, 1,024-point k-mesh for the density of states, spin-polarised): 42 s on 16 vCPUs (AMD EPYC).", "Our DFT code, r²SCAN+SOC single point with density of states (18 atoms, 128 k-points, 1,024-point k-mesh for the density of states): 2.8 min on 16 vCPUs (AMD EPYC).", "Our DFT code, r²SCAN+SOC single point with band energies (18 atoms, 128 k-points, bands at 19 k-points): 27 s on 16 vCPUs (AMD EPYC).", "Together these used 4.4 vCPU-hours."]}}